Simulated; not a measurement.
{"formula": "ScMgFe4", "space_group": "F-43m", "property": "Bader charges", "method": {"name": "r²SCAN, with Bader's analysis of the density", "program": "our DFT code", "known_error": "In our tests on over 100 crystals, our DFT code's and VASP's mean charges of an element differed by 0.01 e in the median, and by about 0.3 e at most, in perchlorates, where our DFT code's match a calculation with all the electrons."}, "notes": ["A Bader charge is not an oxidation state: in a salt it's usually smaller, and in an alloy it also counts how the atoms share the space.", "Our own script averages the atoms' charges, and gives any maximum of the density on a bond between two like atoms of a non-metal or metalloid to those atoms.", "Electrons between the atoms, as in an electride, count as an atom's unless the density has a maximum there.", "The remaining notes are on the crystal's structure and ground state.", "r²SCAN puts the magnetic metals Cr, Fe and Co too low in energy beside many of their compounds, so one that has been made can seem unstable, most of all where that element is among its competing phases.", "r²SCAN can give a metal moments that are too large, or that the real one lacks, and can choose the wrong order."], "values": {"mean_charges_e": {"Sc": 1.45, "Mg": 1.53, "Fe": -0.75}, "mean_basin_volumes_Å3": {"Sc": 11.3, "Mg": 6.0, "Fe": 17.7}}, "structure": {"cell": {"a": 7.06}, "sites": [["Sc", "4a", 0, 0, 0], ["Mg", "4c", 0.25, 0.25, 0.25], ["Fe", "16e", 0.6261, 0.6261, 0.6261]], "relaxed_in": "r²SCAN", "starting_structure": "a calculated one, made by putting other elements into a structure from the Materials Project or the Crystallography Open Database and relaxing it with the learned potential PET-OMat"}, "ground_state": {"method": "r²SCAN", "program": "our DFT code", "energy_above_hull_meV_per_atom": 75, "magnetic_order": "ferrimagnetic"}, "run_times": {"this_property": ["Our DFT code, r²SCAN single point with Bader charges (6 atoms, 1,024 k-points, spin-polarised): 38 s on 4 vCPUs (AMD EPYC)."]}}